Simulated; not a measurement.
{"formula": "PtAl", "space_group": "C2/m", "property": "plasma frequency and Fermi velocity", "method": {"name": "r²SCAN", "program": "The DFT code and BoltzTraP2 26.3.1", "known_error": "In our tests on 28 metals, its plasma frequencies missed the measured ones by 13% in the median and were mostly too high, most of all in the magnets Fe and FeSn, at 1.7 and 2.6 times the measured."}, "notes": ["BoltzTraP2 interpolated the bands from 1026 irreducible k-points. The sums over the Fermi surface are at 300 K, without spin–orbit coupling. The plasma frequency is Drude's, unscreened. All electrons are taken to have one mean free path λ, which isn't calculated. Correlations that make electrons heavier are left out."], "structure": {"cell": {"a": 8.997, "b": 3.188, "c": 4.242, "beta": 106.14}, "sites": [["Pt", "4i", 0.1171, 0, 0.3058], ["Al", "4i", 0.3808, 0, 0.1834]], "relaxed_in": "r²SCAN", "starting_structure": "a calculated one from the Alexandria database"}, "values": {"plasma_frequency_eV": 4.99, "rms_fermi_velocity_1e5_m_per_s": 8.94, "resistivity_times_mean_free_path_1e-16_ohm_m2": 18.9, "lowest_plasma_frequency_eV": 3.12, "highest_plasma_frequency_eV": 6.25, "resistivity_times_mean_free_path_along_best_axis_1e-16_ohm_m2": 12.2, "resistivity_times_mean_free_path_along_worst_axis_1e-16_ohm_m2": 41.6}, "ground_state": {"method": "r²SCAN", "program": "dft", "energy_above_hull_meV_per_atom": 76, "magnetic_order": "none"}, "notes_on_the_results": {"notes": ["The plasma frequency is 6.25 eV along b, 5.08 at 8° from c and 3.12 at 8° from the normal to the bc plane, with a root mean square of 4.99. On their own k-mesh, these sums have 0.17 states per eV and atom at the Fermi level.", "The resistivity times λ is 12.2 × 10⁻¹⁶ Ω m² along b, 18.8 at 13° from c and 41.6 at 13° from the normal to the bc plane, with a harmonic mean of 18.9.", "The remaining notes are on the crystal's structure and ground state.", "The crystal lies 76 meV per atom above another structure of this formula, one from the Materials Project in space group P2_13."]}, "run_times": {"this_property": ["r²SCAN single point with band energies, 2 runs (4 atoms, 768 k-points): 17 s (bands at 364 k-points) and 17 s (bands at 320 k-points) on 4 vCPUs (Intel Xeon).", "r²SCAN single point with band energies (4 atoms, 768 k-points, bands at 1,026 k-points): 7 s on 16 vCPUs (Intel Xeon).", "BoltzTraP2, band interpolation and Boltzmann transport, 2 runs (4 atoms, 3 bands): 8 s (364 irreducible k-points) and 13 s (1,026 irreducible k-points) on 4 vCPUs (Intel Xeon).", "Together these used 5.5 vCPU-minutes."]}}